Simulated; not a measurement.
{"formula": "Fe3Pt", "space_group": "Pm-3m", "property": "relaxed structure and ground state", "method": {"name": "PBEsol", "program": "VASP 6.6.1", "in_general": "The crystal is relaxed with density functional theory in VASP, a plane-wave PAW code, using PBEsol, a GGA functional, with spin. DFT starts from a learned potential's guess (PET-MAD or PET-OMat) where that lies near the starting structure, and from the starting structure too where the guess goes far. A few collinear magnetic orders are tried wherever a moment survives, and the relaxation keeps the starting symmetry unless such an order lowers it. All this is at 0 K, for perfectly ordered crystals, without zero-point energy, spin–orbit coupling, a Hubbard U or long-range dispersion forces. VASP gives the energies, forces and stresses, and our own optimiser moves the atoms and the cell, with the stress corrected for the finite cutoff."}, "structure": {"cell": {"a": 3.63}, "sites": [["Fe", "3c", 0, 0.5, 0.5], ["Pt", "1a", 0, 0, 0]], "relaxed_in": "PBEsol", "starting_structure": "a measured one from the Crystallography Open Database", "before_relaxation": {"space_group": "Pm-3m", "cell": {"a": 3.73}, "sites": [["Fe", "3c", 0, 0.5, 0.5], ["Pt", "1a", 0, 0, 0]]}}, "values": {"volume_Å3_per_atom": 11.96, "density_g_per_cm3": 12.59, "formation_energy_eV_per_atom": -0.012, "band_gap_eV": 0.0, "magnetic_order": "antiferromagnetic", "net_spin_moment_μB_per_formula_unit": 0.0, "largest_atomic_spin_moment_μB": 2.16}, "measured": ["Measured at an unlisted temperature: a = 3.730 Å (Buschow et al., Journal of Magnetism and Magnetic Materials 38, 1, 1983; COD 1523353). The relaxed volume is 7.8% smaller."], "notes_on_the_results": {"notes": ["Relaxed Fe₃Pt: space group Pm-3m, 4 atoms in the primitive cell, 11.96 Å³ per atom, 12.59 g/cm³", "Neighbours: Fe has 8 Fe at 2.57 Å and 4 Pt at 2.57 Å [cuboctahedron]. Pt has 12 Fe at 2.57 Å [cuboctahedron]. The shortest Pt–Pt distance is 3.63 Å.", "Formation energy: −0.012 eV per atom, from hcp Fe (space group P6_3/mmc, antiferromagnetic in PBEsol, unlike the real metal; PBEsol puts this form 36 meV per atom lower than bcc Fe) and fcc Pt (space group Fm-3m).", "Magnetism: antiferromagnetic, with no net moment. Spins are opposed in 1/3 of the Fe–Fe pairs at 2.57 Å and in 1/3 at 3.63 Å. The spins form (100) layers 1.8 Å apart, two up and two down. The moments within atomic spheres, whose radii are about 0.4 of each atom's shortest bond and so grow with it, are Fe ±2.15, Pt ±0.04 μB.", "This is the lowest state found from nine collinear starts. On the structure relaxed from parallel spins, rougher runs with fewer k-points give the states these energies in meV per Fe, by the share of Fe–Fe pairs that are opposed: this order (1/3 at 2.60 Å and 1/3 at 3.67 Å), −0.2; parallel (2.6 μB on Fe), 0; 2/3 at 2.60 Å and 1/3 at 3.67 Å, +25; 1/4 at 2.60 Å and half at 3.67 Å, +29. With each relaxed and with the full k-points, this state lies 5.2 meV per Fe below parallel spins. The list leaves out further states, from +36 up.", "This order strains the crystal by up to 0.7% and shifts atoms by up to 0.01 Å, which is averaged out in the structure above.", "Band gap (PBEsol): none, so it is a metal. The density of states at the Fermi level, averaged over about 0.1 eV, is 1.40 per eV per atom."]}, "run_times": {"this_calculation": ["VASP, PBEsol single point, 12 runs: from 16 s (4 atoms, 5×5×5 k-mesh, spin-polarised, light settings) to 7.3 min (8 atoms, 1,000 k-points, spin-polarised) on 16 vCPUs, summing to 17 min.", "VASP, PBEsol single point (16 atoms, 108 k-points, spin-polarised, light settings): 3.1 min on 32 vCPUs (AMD EPYC).", "The learned potential PET-OMat, finite-difference Hessian to precondition DFT's relaxation, 6 runs: from 8 s to 11 s (both of those: 8 atoms) on 4 vCPUs (AMD EPYC), summing to 57 s.", "VASP, PBEsol relaxation, 6 runs: from 42 s (4 atoms, 500 k-points, 5 steps) to 21 min (8 atoms, 1,000 k-points, spin-polarised, 4 steps) on 16 vCPUs, summing to 47 min.", "VASP, PBEsol single point with band energies (8 atoms, 1,000 k-points, bands at 126 k-points, spin-polarised): 8.2 min on 16 vCPUs (AMD EPYC).", "Together these used 21 vCPU-hours."]}}